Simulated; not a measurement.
{"title": "Co-reactant's ligand exchange, on α-cristobalite SiO₂(101) with 4.9 single silanols per nm²: first CoCp₂ binds at O–H and loses Cp as CpH; and in this step H₂S replaces the grafted group's Cp with SH, releasing CpH", "sort": "co-reactant's ligand exchange", "process": "Steps of this sort occur in a co-reactant's half-cycle of atomic layer deposition. These molecules and this surface are one of many combinations that were calculated for comparison, and need not be a working process.", "equation": "O–Co(C₅H₅)* + H₂S → O–Co(SH)* + CpH", "notation": "A star marks what is bound to the surface. The atoms before a grafted atom count the surface's hydrogens that its ligands have taken, and it may be bonded to more. Cp is cyclopentadienyl.", "surface": "α-cristobalite SiO₂(101) with 4.9 single silanols per nm², carrying the product of O–H* + CoCp₂ → O–Co(C₅H₅)* + CpH. Its Co atom is bonded to one O and one OH of the face's own", "molecules": ["CoCp₂, bis(cyclopentadienyl)cobalt", "H₂S, hydrogen sulfide", "CpH, cyclopentadiene"], "series": [{"series": "on α-cristobalite SiO₂(101) with 4.9 single silanols per nm²: first M(C₅H₅)₂ binds at O–H and loses Cp as CpH; and in this step H₂S replaces the grafted group's Cp with SH, releasing CpH", "what_changes": "the central atom M", "here": "Co"}, {"series": "on α-cristobalite SiO₂(101) with 4.9 single silanols per nm²: first CoL₂ binds at O–H and loses L as HL; and in this step H₂S replaces the grafted group's L with SH, releasing HL", "what_changes": "the ligand L", "here": "Cp"}, {"series": "on α-cristobalite SiO₂(101) with 4.9 single silanols per nm²: first CoCp₂ binds at O–H and loses Cp as CpH; and in this step HY replaces the grafted group's Cp with Y, releasing CpH", "what_changes": "the molecule HY", "here": "H₂S"}], "method": {"slab": "The slab was cut from the bulk crystal, with two sheets of tetrahedra. Its lowest layers are held at the bulk's places, and their cut bonds are capped with H. Its top was annealed with the learned potential PET-MAD-S 1.6, and r²SCAN+rVV10 then chose among several forms. The cell has r²SCAN+rVV10's own lattice constants. For this record DFT relaxed all but the 40 held atoms of the slab's 122 (CoSi₃₂C₅H₂₀O₆₄), in a periodic cell of 12.86 by 12.86 Å at 99° (1.63 nm²) that is 25 Å high.", "dft": "Plane-wave PAW DFT in our DFT code, with a cutoff of 540 eV (around which the plane waves fade out), the Γ point alone, Gaussian smearing of 0.01 eV and a dipole correction. Each gas is one molecule in a box, at the same cutoff. Structures were converged on r²SCAN+rVV10's own forces, to 0.03 eV/Å unless a doubt says otherwise, by our optimiser, in which a learned potential only chooses the next point. Each energy is then a single point with a search for lower electronic states, magnetic ones included. The values in HSE06-D3(BJ), rev-vdW-DF2, RPBE and ωB97M-V are such single points on r²SCAN+rVV10's structures, and not those methods' own minima or saddles. RPBE has no dispersion term, so can put a state that dispersion binds, as it does a large adsorbed molecule, far too high.", "search": "Paths were searched with the potential PET-MAD (PET-MAD-S 1.6, learned from r²SCAN without spin), with D3(BJ) added. From 6 choices of reacting atoms it relaxed 191 poses with the bonds half made, tried to climb from 10 of them to saddles, and drove the bonds from 20 other starts, and found 5 paths, repeats included. The choices were of these sorts: at the grafted Co, with the molecule's hydrogen going straight to the C₅H₅; at the grafted Co, with the molecule's proton passed on by an OH bonded to one Si; at the grafted Co, with the molecule's proton passed on by an OH bonded to one Co and one Si. A second learned potential made 129 further searches for saddles and relaxed 200 poses of the adsorbed gas. 6 of the lowest paths were then tried in DFT. The record gives one that runs downhill from the gas if there is one, and otherwise the lowest, preferring those without side reactions. Each saddle has a negative curvature in DFT, and was followed down on both sides. A lower path, or another reaction altogether, may exist. Any barrier between the gas and the path's start wasn't searched for in DFT.", "zero_point_terms": "They are harmonic, from the vibrations of 14 atoms at and around the reacting bonds, with all the others held. Each is for r²SCAN+rVV10's own states, and needn't suit a method whose value is between others.", "warnings": "The optimiser's points go through the program's interface for dynamics, which can warn of a trajectory's energy whenever the search jumps to an unrelated structure. A real change of electronic state at a given structure shows against its single point, and is then listed as a doubt."}, "known_errors": ["This sort of step missed our check against measurements. Against 4 measured apparent activation energies, of silanes with silica's OH and of water with Al–CH₃, with zero-point terms added, r²SCAN+rVV10 was off by 0.27 eV on average (31% of their mean size), and too low in 2. On the same structures the error was 0.26 eV (30%) in HSE06-D3(BJ), 0.28 eV (33%) in rev-vdW-DF2, 0.48 eV (56%) in RPBE. Of 5 differences over 0.3 eV between those cases, r²SCAN+rVV10 had the right sign in 3, and was off by 0.45 eV (55%) on average. One reference was measured in supercritical CO₂, and one is our slope through two measured rates. No barrier of a metal precursor, or on a nitride, was checked. As a rough test of energies, one molecule's ligand exchanges in r²SCAN+rVV10 released this share of a whole cycle's measured heat, which includes the film's condensation: 72% for Al₂O₃.", "In 97 random steps of this kind, searched with one potential, a second search with twice the tries found a path more than 0.1 eV lower, or one with no barrier, in 16, where barriers averaged 0.9 eV. Three slower ones hadn't ended, and neither search can find a mechanism that wasn't among its routes.", "On our structures, mostly of non-metals, VASP's single points repeated 133 of r²SCAN+rVV10's barriers to 0.008 eV on average (1% of their mean size), and 159 reaction energies to 0.012 eV (1%). A finer k-mesh moved such values by under 0.01 eV on average (under 1%), and by 0.17 eV at most.", "Energies are electronic ones, extrapolated to no smearing, with no zero-point, thermal or entropy terms and no spin–orbit coupling. They hold for this slab and coverage, and the slab's size wasn't varied for this case."], "doubts": ["Some of these results are doubtful; see the notes after them."], "reacting_bonds": {"site_and_mechanism": "at the grafted Co, with the molecule's hydrogen going straight to the C₅H₅", "bonds_to_form": ["H124–C114", "Co112–S123"], "bonds_to_break": ["S123–H124"], "bonds_free_to_break_or_stay": ["Co112–C113", "Co112–C114", "Co112–C115", "Co112–C116", "Co112–C117"]}, "outcome": "Two saddles were found on the path. The path's largest rise is from the adsorbed complex to the products apart.", "values": [{"quantity": "barrier", "definition": "The energy of saddle 2 less that of the adsorbed complex. It's the path's largest rise from a minimum to a later saddle. The path itself starts 0.52 eV above the latter, and no barrier between those two was calculated.", "eV": {"r²SCAN+rVV10": 0.62, "HSE06-D3(BJ)": 0.98, "rev-vdW-DF2": 0.53, "RPBE": 0.58, "ωB97M-V": 1.16}, "agreement": "The slab's 4 methods with dispersion span 0.63 eV, or 102% of r²SCAN+rVV10's value.", "zero_point_term_to_add_eV": {"r²SCAN+rVV10": -0.05}}, {"quantity": "saddle's energy from the gas", "definition": "The energy of saddle 2 less that of the reactants apart. It's negative where the saddle lies below the gas's level.", "eV": {"r²SCAN+rVV10": -0.23, "HSE06-D3(BJ)": 0.55, "rev-vdW-DF2": -0.84, "RPBE": -0.08, "ωB97M-V": 0.79}, "agreement": "The slab's 4 methods with dispersion disagree on the sign, and span 1.63 eV, or 709% of r²SCAN+rVV10's value. RPBE, without dispersion, has the same sign as r²SCAN+rVV10.", "zero_point_term_to_add_eV": {"r²SCAN+rVV10": 0.08}}, {"quantity": "reverse barrier", "definition": "The energy of saddle 2 less that of the path's end. It's the largest such rise on the way back from the path's end.", "eV": {"r²SCAN+rVV10": 0.43, "HSE06-D3(BJ)": 0.64, "rev-vdW-DF2": 0.28, "RPBE": 0.41, "ωB97M-V": 0.7}, "agreement": "The slab's 4 methods with dispersion span 0.42 eV, or 98% of r²SCAN+rVV10's value.", "zero_point_term_to_add_eV": {"r²SCAN+rVV10": -0.1}}, {"quantity": "largest rise", "definition": "Each method's own largest rise from one state to a later one, between the reactants and the products, among the states that it calculated. In r²SCAN+rVV10 it's from the adsorbed complex to the products apart.", "eV": {"r²SCAN+rVV10": 1.23, "HSE06-D3(BJ)": 0.98, "rev-vdW-DF2": 1.77, "RPBE": 0.73, "ωB97M-V": 1.16}, "agreement": "The slab's 4 methods with dispersion span 0.79 eV, or 64% of r²SCAN+rVV10's value.", "zero_point_term_to_add_eV": {"r²SCAN+rVV10": -0.04}}, {"quantity": "adsorption energy", "definition": "The energy of the adsorbed complex less that of the reactants apart. It's negative where the gas binds, before it reacts. Only places near the reacting sites were searched.", "eV": {"r²SCAN+rVV10": -0.85, "HSE06-D3(BJ)": -0.43, "rev-vdW-DF2": -1.37, "RPBE": -0.66, "ωB97M-V": -0.37}, "agreement": "The slab's 4 methods with dispersion agree on the sign, and span 1.00 eV, or 118% of r²SCAN+rVV10's value. RPBE, without dispersion, has the same sign as r²SCAN+rVV10.", "zero_point_term_to_add_eV": {"r²SCAN+rVV10": 0.13}}, {"quantity": "reaction energy", "definition": "The energy of the products apart less that of the reactants apart. It's negative where the step releases energy. The surface after was relaxed from this path's end, and may not be in its lowest form.", "eV": {"r²SCAN+rVV10": 0.38, "HSE06-D3(BJ)": 0.26, "rev-vdW-DF2": 0.4, "RPBE": 0.07, "ωB97M-V": 0.39}, "agreement": "The slab's 4 methods with dispersion agree on the sign, and span 0.14 eV, or 37% of r²SCAN+rVV10's value. RPBE, without dispersion, has the same sign as r²SCAN+rVV10.", "zero_point_term_to_add_eV": {"r²SCAN+rVV10": 0.09}}, {"quantity": "reaction energy to the lowest product found", "definition": "The same equation's energy, to the lowest product of a separate search over sites and conformers, which a learned potential proposed and DFT relaxed. No path to that product was calculated. This case's series take this value. Its route or site, before it relaxed: at the grafted Co, with the molecule's proton passed on by an OH bonded to one Co and one Si. In it O104 is bonded to H124, Si81 and Co112; Co112 is bonded to O98, O104 and S123; S123 is bonded to H125 and Co112; H124 is bonded to O104.", "eV": {"r²SCAN+rVV10": 0.24, "HSE06-D3(BJ)": 0.14, "rev-vdW-DF2": 0.25, "RPBE": 0.01, "ωB97M-V": 0.27}, "agreement": "The slab's 4 methods with dispersion agree on the sign, and span 0.13 eV, or 54% of r²SCAN+rVV10's value."}, {"quantity": "reaction energy before anything leaves", "definition": "The energy of the path's end less that of the reactants apart.", "eV": {"r²SCAN+rVV10": -0.67, "HSE06-D3(BJ)": -0.09, "rev-vdW-DF2": -1.12, "RPBE": -0.49, "ωB97M-V": 0.09}, "agreement": "The slab's 4 methods with dispersion disagree on the sign, and span 1.21 eV, or 181% of r²SCAN+rVV10's value. RPBE, without dispersion, has the same sign as r²SCAN+rVV10.", "zero_point_term_to_add_eV": {"r²SCAN+rVV10": 0.18}}, {"quantity": "desorption energy of what leaves", "definition": "The energy of the products apart less that of the path's end. It includes the surface's relaxation afterwards, and no barrier to it was searched for.", "eV": {"r²SCAN+rVV10": 1.05, "HSE06-D3(BJ)": 0.35, "rev-vdW-DF2": 1.51, "RPBE": 0.56, "ωB97M-V": 0.3}, "agreement": "The slab's 4 methods with dispersion agree on the sign, and span 1.21 eV, or 115% of r²SCAN+rVV10's value. RPBE, without dispersion, has the same sign as r²SCAN+rVV10.", "zero_point_term_to_add_eV": {"r²SCAN+rVV10": -0.09}}], "rate_constants": {"about": "log₁₀ of rates in s⁻¹ over one saddle at one site, by harmonic transition-state theory. Each takes its method's energies, and r²SCAN+rVV10's quantum vibrations of the atoms that the zero-point terms cover, with those under 50 cm⁻¹ raised to that. The spread is that of the methods with dispersion. It isn't the whole error, since tunnelling, other paths, anharmonic motion and the other atoms' entropy are left out. None is given where a barrier is too low for the theory, or from a molecule that the method binds by under 3kT. They haven't been checked against measurements, and aren't rates of growth or etching.", "tables": [{"of": "From the gas over saddle 2. It's for a free site and an ideal gas at 1 Torr, and holds while adsorbed molecules mostly desorb again. None is given where they would mostly fill the site. The products lie above this saddle, so the whole step can be far slower.", "rates": [{"celsius": 100, "log10_per_second": {"r²SCAN+rVV10": 3.2, "HSE06-D3(BJ)": -7.4, "rev-vdW-DF2": null, "RPBE": 1.1, "ωB97M-V": -10.7}}, {"celsius": 200, "log10_per_second": {"r²SCAN+rVV10": 2.7, "HSE06-D3(BJ)": -5.6, "rev-vdW-DF2": null, "RPBE": 1.0, "ωB97M-V": -8.3}}, {"celsius": 300, "log10_per_second": {"r²SCAN+rVV10": 2.4, "HSE06-D3(BJ)": -4.5, "rev-vdW-DF2": null, "RPBE": 1.0, "ωB97M-V": -6.7}}, {"celsius": 400, "log10_per_second": {"r²SCAN+rVV10": 2.2, "HSE06-D3(BJ)": -3.7, "rev-vdW-DF2": null, "RPBE": 1.0, "ωB97M-V": -5.5}}]}, {"of": "From the adsorbed complex over saddle 2. The molecule can desorb instead, so this doesn't rank gases by how readily they react. The products lie above this saddle, so the whole step can be far slower.", "rates": [{"celsius": 100, "log10_per_second": {"r²SCAN+rVV10": 4.6, "HSE06-D3(BJ)": -0.2, "rev-vdW-DF2": 5.8, "RPBE": 5.2, "ωB97M-V": -2.6}, "spread_in_decades": 8.4}, {"celsius": 200, "log10_per_second": {"r²SCAN+rVV10": 6.3, "HSE06-D3(BJ)": 2.5, "rev-vdW-DF2": 7.2, "RPBE": 6.8, "ωB97M-V": 0.6}, "spread_in_decades": 6.6}, {"celsius": 300, "log10_per_second": {"r²SCAN+rVV10": 7.4, "HSE06-D3(BJ)": 4.3, "rev-vdW-DF2": 8.2, "RPBE": 7.8, "ωB97M-V": 2.7}, "spread_in_decades": 5.5}, {"celsius": 400, "log10_per_second": {"r²SCAN+rVV10": 8.2, "HSE06-D3(BJ)": 5.5, "rev-vdW-DF2": 8.8, "RPBE": 8.5, "ωB97M-V": 4.1}, "spread_in_decades": 4.7}]}, {"of": "Backwards from the path's end over saddle 2. The molecule can desorb instead, so this doesn't rank gases by how readily they react.", "rates": [{"celsius": 100, "log10_per_second": {"r²SCAN+rVV10": 8.1, "HSE06-D3(BJ)": 5.3, "rev-vdW-DF2": 10.1, "RPBE": 8.4, "ωB97M-V": 4.5}, "spread_in_decades": 5.6}, {"celsius": 200, "log10_per_second": {"r²SCAN+rVV10": 9.1, "HSE06-D3(BJ)": 6.9, "rev-vdW-DF2": 10.7, "RPBE": 9.3, "ωB97M-V": 6.2}, "spread_in_decades": 4.5}, {"celsius": 300, "log10_per_second": {"r²SCAN+rVV10": 9.7, "HSE06-D3(BJ)": 7.9, "rev-vdW-DF2": 11.1, "RPBE": 10.0, "ωB97M-V": 7.4}, "spread_in_decades": 3.7}, {"celsius": 400, "log10_per_second": {"r²SCAN+rVV10": 10.2, "HSE06-D3(BJ)": 8.7, "rev-vdW-DF2": 11.3, "RPBE": 10.4, "ωB97M-V": 8.2}, "spread_in_decades": 3.1}]}]}, "notes": ["HSE06-D3(BJ)'s values are less sure, since the program warned of the surface before the step (dispersion reference change)."], "states": {"about": "All of these are r²SCAN+rVV10's, unless a key names another method. An atom's number is its place in the cell, and a bonded neighbour is any atom within about 1.3 times the sum of the covalent radii, which at a saddle can be a mere contact. Energies count from the surface before the step, with any arriving gas far away. An imaginary wavenumber is from DFT's curvature along a direction that the optimiser's model gave, so its size is a lower limit. Stiff vibrations are the harmonic ones above 1300 cm⁻¹, of the atoms around the reacting bonds alone. Atoms' moments are Hirshfeld's. A slab's gap and edges are those of the whole thin slab at its k-points, surface states and underside included, so they aren't the material's own. Where a molecule has no bound empty level, its LUMO is a state of its box. The dipole is the whole cell's, and is positive where its positive end is on top.", "in_order": [{"state": "the surface before the step", "is": "a minimum", "lengths_Å": {"Co112–C113": 2.24, "Co112–C114": 2.17, "Co112–C115": 2.14, "Co112–C116": 2.2, "Co112–C117": 2.28}, "bonded_neighbours_Å": {"Co112": "O98 1.88, O104 2.20, C115 2.14, C114 2.17, C116 2.20, C113 2.24, C117 2.28", "C113": "H118 1.08, C117 1.42, C114 1.42, Co112 2.24", "C114": "H119 1.08, C113 1.42, C115 1.43, Co112 2.17", "C115": "H120 1.08, C116 1.42, C114 1.43, Co112 2.14", "C116": "H121 1.08, C117 1.42, C115 1.42, Co112 2.20", "C117": "H122 1.08, C113 1.42, C116 1.42, Co112 2.28"}, "bader_charges_e": {"Co112": 1.15, "C113": -0.12, "C114": -0.15, "C115": -0.15, "C116": -0.13, "C117": -0.1}, "moments_muB": {"cell": 3.0, "Co112": 2.49, "C117": 0.11}, "gap_eV": {"r²SCAN+rVV10": 1.77, "HSE06-D3(BJ)": 3.63}, "band_edges_from_the_vacuum_eV": {"r²SCAN+rVV10": {"highest_filled": -5.09, "lowest_empty": -3.32}, "HSE06-D3(BJ)": {"highest_filled": -5.83, "lowest_empty": -2.2}}, "dipole_e_Å": 0.08}, {"state": "the arriving gas", "is": "a molecule of H₂S", "lengths_Å": {"S123–H124": 1.34}, "stiff_vibrations_per_cm": [2703, 2716], "bonded_neighbours_Å": {"S123": "H125 1.34, H124 1.34", "H124": "S123 1.34"}, "bader_charges_e": {"S123": 0.05, "H124": -0.03}, "homo_lumo_gap_eV": {"r²SCAN+rVV10": 6.17, "HSE06-D3(BJ)": 6.44}}, {"state": "the adsorbed complex", "is": "a minimum off the path, the lowest that was found with the gas whole, which may lie at another site", "energy_eV": -0.85, "lengths_Å": {"S123–H124": 1.35, "S123–Co112": 2.21, "H125–O104": 2.02}, "bonded_neighbours_Å": {"O104": "H108 0.97, Si81 1.63", "Co112": "O98 1.87, C117 2.07, C114 2.07, C115 2.08, C116 2.10, C113 2.10, S123 2.21", "S123": "H124 1.35, H125 1.36, Co112 2.21", "H124": "S123 1.35", "H125": "S123 1.36"}, "bader_charges_e": {"O104": -1.45, "Co112": 0.88, "S123": -0.02, "H124": 0.04, "H125": 0.11, "sum over the atoms from the gas": 0.13}, "moments_muB": {"cell": 1.0, "Co112": 0.92}, "gap_eV": {"r²SCAN+rVV10": 2.05, "HSE06-D3(BJ)": 3.7}, "dipole_e_Å": 0.31, "other_bonds_since_the_reactants": "O104–Co112 parted"}, {"state": "the path's start", "is": "a minimum", "energy_eV": -0.33, "lengths_Å": {"H124–C114": 2.83, "Co112–S123": 2.27, "S123–H124": 1.47, "Co112–C113": 2.07, "Co112–C114": 2.09, "Co112–C115": 2.06, "Co112–C116": 2.09, "Co112–C117": 2.12}, "other_bonds_since_the_reactants": "Co112–H124 formed, and O104–Co112 parted"}, {"state": "saddle 1", "is": "a saddle", "energy_eV": -0.24, "lengths_Å": {"H124–C114": 2.5, "Co112–S123": 2.2, "S123–H124": 1.92, "Co112–C113": 2.11, "Co112–C114": 2.09, "Co112–C115": 2.04, "Co112–C116": 2.1, "Co112–C117": 2.15}, "angles_deg": {"S123–H124–C114": 129, "Co112–C114–H124": 36, "H124–S123–Co112": 41, "C113–Co112–S123": 171, "C114–Co112–S123": 138, "C115–Co112–S123": 106, "C116–Co112–S123": 105, "C117–Co112–S123": 134}, "imaginary_wavenumber_per_cm": 360, "bonded_neighbours_Å": {"Co112": "H124 1.47, O98 1.82, C115 2.04, C114 2.09, C116 2.10, C113 2.11, C117 2.15, S123 2.20", "C113": "H118 1.08, C114 1.42, C117 1.43, Co112 2.11", "C114": "H119 1.08, C113 1.42, C115 1.43, Co112 2.09", "C115": "H120 1.08, C114 1.43, C116 1.43, Co112 2.04", "C116": "H121 1.08, C117 1.41, C115 1.43, Co112 2.10", "C117": "H122 1.08, C116 1.41, C113 1.43, Co112 2.15", "S123": "H125 1.34, Co112 2.20", "H124": "Co112 1.47"}, "bader_charges_e": {"Co112": 0.94, "C113": -0.1, "C114": -0.08, "C115": -0.12, "C116": -0.1, "C117": -0.08, "S123": -0.2, "H124": 0.02}, "moments_muB": {"cell": 1.0, "Co112": 0.8}, "gap_eV": {"r²SCAN+rVV10": 1.74, "HSE06-D3(BJ)": 3.36}, "dipole_e_Å": 0.72, "other_bonds_since_the_reactants": "Co112–H124 formed, and O104–Co112 parted"}, {"state": "intermediate 1", "is": "a minimum", "energy_eV": -0.29, "lengths_Å": {"H124–C114": 2.19, "Co112–S123": 2.17, "S123–H124": 2.46, "Co112–C113": 2.13, "Co112–C114": 2.1, "Co112–C115": 2.04, "Co112–C116": 2.07, "Co112–C117": 2.13}, "other_bonds_since_the_reactants": "Co112–H124 formed, and O104–Co112 parted"}, {"state": "saddle 2", "is": "a saddle", "energy_eV": -0.23, "lengths_Å": {"H124–C114": 1.67, "Co112–S123": 2.17, "S123–H124": 2.81, "Co112–C113": 2.11, "Co112–C114": 2.06, "Co112–C115": 2.04, "Co112–C116": 2.07, "Co112–C117": 2.12}, "angles_deg": {"S123–H124–C114": 118, "Co112–C114–H124": 46, "H124–S123–Co112": 32, "C113–Co112–S123": 172, "C114–Co112–S123": 134, "C115–Co112–S123": 104, "C116–Co112–S123": 107, "C117–Co112–S123": 138}, "imaginary_wavenumber_per_cm": 461, "bonded_neighbours_Å": {"Co112": "H124 1.49, O98 1.83, C115 2.04, C114 2.06, C116 2.07, C113 2.11, C117 2.12, S123 2.17", "C113": "H118 1.08, C117 1.41, C114 1.44, Co112 2.11", "C114": "H119 1.08, C113 1.44, C115 1.45, Co112 2.06", "C115": "H120 1.08, C116 1.42, C114 1.45, Co112 2.04", "C116": "H121 1.08, C115 1.42, C117 1.42, Co112 2.07", "C117": "H122 1.08, C113 1.41, C116 1.42, Co112 2.12", "S123": "H125 1.35, Co112 2.17", "H124": "Co112 1.49"}, "bader_charges_e": {"Co112": 0.97, "C113": -0.08, "C114": -0.08, "C115": -0.1, "C116": -0.09, "C117": -0.07, "S123": -0.3, "H124": 0.0}, "moments_muB": {"cell": 1.0, "Co112": 0.83}, "gap_eV": {"r²SCAN+rVV10": 1.82, "HSE06-D3(BJ)": 3.55}, "dipole_e_Å": 0.79, "other_bonds_since_the_reactants": "Co112–H124 formed, and O104–Co112 parted"}, {"state": "the path's end", "is": "a minimum", "energy_eV": -0.67, "lengths_Å": {"H124–C114": 1.1, "Co112–S123": 2.16, "S123–H124": 4.02, "Co112–C113": 2.14, "Co112–C114": 2.37, "Co112–C115": 2.01, "Co112–C116": 2.01, "Co112–C117": 2.09}, "bonded_neighbours_Å": {"Co112": "O98 1.83, C116 2.01, C115 2.01, C117 2.09, C113 2.14, C114 2.37, S123 2.16", "C113": "H118 1.08, C117 1.39, C114 1.51, Co112 2.14", "C114": "H124 1.10, H119 1.10, C113 1.51, C115 1.51, Co112 2.37", "C115": "H120 1.08, C116 1.40, C114 1.51, Co112 2.01", "C116": "H121 1.08, C115 1.40, C117 1.44, Co112 2.01", "C117": "H122 1.08, C113 1.39, C116 1.44, Co112 2.09", "S123": "H125 1.35, Co112 2.16", "H124": "C114 1.10"}, "bader_charges_e": {"Co112": 1.01, "C113": -0.12, "C114": 0.01, "C115": -0.12, "C116": -0.1, "C117": -0.07, "S123": -0.34, "H124": 0.06}, "moments_muB": {"cell": 1.0, "Co112": 1.1}, "gap_eV": {"r²SCAN+rVV10": 1.7, "HSE06-D3(BJ)": 3.7}, "dipole_e_Å": 0.81, "other_bonds_since_the_reactants": "O104–Co112 parted"}, {"state": "the surface after the step", "is": "a minimum", "lengths_Å": {"Co112–S123": 2.19}, "stiff_vibrations_per_cm": [2649], "bonded_neighbours_Å": {"Co112": "O98 1.82, O104 2.13, S123 2.19", "S123": "H125 1.35, Co112 2.19"}, "bader_charges_e": {"Co112": 1.17, "S123": -0.45}, "moments_muB": {"cell": 3.0, "Co112": 2.61, "S123": 0.14, "O98": 0.12}, "gap_eV": {"r²SCAN+rVV10": 1.94, "HSE06-D3(BJ)": 4.3}, "band_edges_from_the_vacuum_eV": {"r²SCAN+rVV10": {"highest_filled": -5.99, "lowest_empty": -4.05}, "HSE06-D3(BJ)": {"highest_filled": -7.25, "lowest_empty": -2.95}}, "dipole_e_Å": -0.01}, {"state": "the leaving gas", "is": "a molecule of C₅H₆", "lengths_Å": {"H124–C114": 1.1}, "bonded_neighbours_Å": {"C113": "H118 1.08, C117 1.35, C114 1.50", "C114": "H124 1.10, H119 1.10, C115 1.50, C113 1.50", "C115": "H120 1.08, C116 1.35, C114 1.50", "C116": "H121 1.08, C115 1.35, C117 1.46", "C117": "H122 1.08, C113 1.35, C116 1.46", "H124": "C114 1.10"}, "bader_charges_e": {"C113": -0.05, "C114": 0.02, "C115": -0.05, "C116": -0.04, "C117": -0.04, "H124": 0.03}, "homo_lumo_gap_eV": {"r²SCAN+rVV10": 4.15, "HSE06-D3(BJ)": 5.0}}]}, "structures": {"about": "Positions in Å of the reacting groups and the atoms that hold them, with the vacuum along +z. The slab is periodic in its plane, so two bonded atoms may be printed a cell apart. The minima and saddles are r²SCAN+rVV10's.", "the path's start": "O98 1.27 11.37 13.81; Co112 0.89 10.60 15.45; C113 -0.42 9.07 15.00; C114 0.68 8.54 15.74; C115 0.70 9.23 16.98; C116 -0.41 10.15 17.02; C117 -1.11 10.02 15.81; H118 -0.70 8.79 14.00; H119 1.38 7.80 15.40; H120 1.44 9.11 17.76; H121 -0.64 10.82 17.83; H122 -1.98 10.59 15.50; S123 2.39 12.10 16.27; H124 2.52 10.70 15.83; H125 2.51 11.74 17.57", "saddle 1": "O98 1.31 11.30 13.78; Co112 1.03 10.59 15.43; C113 -0.40 9.09 15.03; C114 0.66 8.58 15.82; C115 0.70 9.35 17.02; C116 -0.36 10.31 16.97; C117 -1.05 10.14 15.76; H118 -0.67 8.77 14.04; H119 1.32 7.78 15.54; H120 1.41 9.23 17.82; H121 -0.57 11.06 17.73; H122 -1.87 10.73 15.39; S123 2.38 12.16 16.15; H124 2.45 10.31 15.64; H125 2.51 11.90 17.47", "saddle 2": "O98 1.26 11.37 13.72; Co112 1.02 10.64 15.39; C113 -0.35 9.08 15.04; C114 0.75 8.66 15.87; C115 0.71 9.50 17.05; C116 -0.36 10.41 16.91; C117 -1.01 10.15 15.67; H118 -0.58 8.69 14.06; H119 1.33 7.76 15.73; H120 1.42 9.46 17.86; H121 -0.61 11.19 17.61; H122 -1.85 10.69 15.26; S123 2.43 12.16 16.05; H124 1.99 9.53 15.17; H125 2.47 12.04 17.39", "the path's end": "O98 1.29 11.35 13.72; Co112 0.90 10.75 15.41; C113 -0.26 9.01 14.96; C114 0.87 8.41 15.76; C115 0.93 9.40 16.90; C116 -0.25 10.16 16.94; C117 -0.98 9.91 15.73; H118 -0.54 8.69 13.96; H119 0.64 7.38 16.08; H120 1.69 9.39 17.67; H121 -0.54 10.85 17.72; H122 -1.90 10.39 15.42; S123 2.34 12.22 16.07; H124 1.81 8.34 15.20; H125 2.34 12.15 17.42"}, "notes_on_the_results": {"doubts": ["The path's start lies 0.52 eV above the adsorbed complex. No path up to it was converged, so a higher saddle may lie there. Or a much easier way may start from that complex.", "The total spin changes between the reactants apart and the path's start. The crossing between the spin states wasn't calculated, and may lie higher or slow the step.", "The total spin changes between the path's end and the products apart. The crossing between the spin states wasn't calculated, and may lie higher or slow the step.", "The total spin changes between the reactants apart and the adsorbed complex. The crossing between the spin states wasn't calculated, and may lie higher or slow the step."]}, "run_times": ["search for the lowest product with the learned potential PET-MAD and D3(BJ), 2 runs (125 to 133 atoms): 365 to 395 s each on 16 vCPUs (Intel Xeon).", "first guesses at the step's saddles with the learned potential PET-MAD and D3(BJ), 2 runs (125 to 133 atoms): 310 to 527 s each on 16 vCPUs (AMD EPYC, Intel Xeon).", "relaxations with a learned potential, and not DFT, 3 runs (114 to 125 atoms): 29 to 47 s each on one shared H100.", "checks of the proposed structures with the learned potential PET-MAD and D3(BJ), 3 runs (125 to 133 atoms): 76 to 453 s each on 8 vCPUs (AMD EPYC).", "r²SCAN+rVV10 relaxation in our DFT code, with the learned potential PET-MAD choosing the steps, 19 runs (112 to 125 atoms): 32 to 1,091 s each on 16 vCPUs (AMD EPYC, Intel Xeon).", "r²SCAN+rVV10 single point in our DFT code, with a search for lower electronic states, 24 runs (112 to 125 atoms): 43 to 442 s each on 16 vCPUs (AMD EPYC, AMD EPYC 9755, Intel Xeon, Intel Xeon 6975P-C).", "r²SCAN+rVV10 relaxation of a molecule in our DFT code, with the learned potential PET-MAD choosing the steps (21 atoms): 61 s on 16 vCPUs (AMD EPYC).", "r²SCAN+rVV10 single point of a molecule in our DFT code, with a search for lower electronic states (21 atoms): 43 s on 16 vCPUs (Intel Xeon).", "search for the step's paths with the learned potential PET-MAD and D3(BJ) (125 atoms): 7,000 s on 16 vCPUs (AMD EPYC).", "searches for saddles and their ends with a learned potential, and not DFT, 3 runs (125 atoms): 19 to 595 s each on one shared H100.", "turning groups about their bonds, with no energies: 2 s on 4 vCPUs (AMD EPYC).", "r²SCAN+rVV10 relaxation of a molecule in our DFT code, with the learned potential PET-MAD choosing the steps, 3 runs (3 to 11 atoms): 14 to 53 s each on 8 vCPUs (AMD EPYC, Intel Xeon).", "r²SCAN+rVV10 single point of a molecule in our DFT code, with a search for lower electronic states, 3 runs (3 to 11 atoms): 20 to 81 s each on 8 vCPUs (AMD EPYC, AMD EPYC 9755, Intel Xeon).", "r²SCAN+rVV10 search for saddles and their ends in our DFT code, with the learned potential PET-MAD choosing the steps (125 atoms): 8,582 s on 16 vCPUs (Intel Xeon).", "rev-vdW-DF2 single point in our DFT code, with a search for lower electronic states, 2 runs (114 to 122 atoms): 103 to 244 s each on 16 vCPUs (AMD EPYC, Intel Xeon).", "RPBE single point in our DFT code, with a search for lower electronic states, 2 runs (114 to 122 atoms): 49 to 110 s each on 16 vCPUs (AMD EPYC, Intel Xeon).", "HSE06-D3(BJ) single point in our DFT code, with a search for lower electronic states, 2 runs (114 to 122 atoms): 26 to 27 s each on one H100.", "ωB97M-V single point in our DFT code, with a search for lower electronic states, 2 runs (114 to 122 atoms): 58 to 59 s each on one H100.", "rev-vdW-DF2 single point of a molecule in our DFT code, with a search for lower electronic states, 2 runs (3 to 11 atoms): 12 to 24 s each on 8 vCPUs (AMD EPYC, AMD EPYC 9755).", "RPBE single point of a molecule in our DFT code, with a search for lower electronic states, 2 runs (3 to 11 atoms): 6 to 12 s each on 8 vCPUs (AMD EPYC, AMD EPYC 9755).", "HSE06-D3(BJ) single point of a molecule in our DFT code, with a search for lower electronic states, 2 runs (3 to 11 atoms): 11 to 28 s each on 8 vCPUs (AMD EPYC, AMD EPYC 9755).", "ωB97M-V single point of a molecule in our DFT code, with a search for lower electronic states, 2 runs (3 to 11 atoms): 30 to 122 s each on 8 vCPUs (AMD EPYC, AMD EPYC 9755).", "rev-vdW-DF2 single points on 5 structures in our DFT code, with a search for lower electronic states (125 atoms): 451 s on 16 vCPUs (AMD EPYC).", "RPBE single points on 5 structures in our DFT code, with a search for lower electronic states (125 atoms): 521 s on 16 vCPUs (Intel Xeon).", "HSE06-D3(BJ) single points on 5 structures in our DFT code, with a search for lower electronic states (125 atoms): 113 s on one H100.", "ωB97M-V single points on 5 structures in our DFT code, with a search for lower electronic states (125 atoms): 267 s on one H100.", "r²SCAN+rVV10 force constants by finite differences in our DFT code, 6 runs (114 to 125 atoms): 385 to 2,965 s each on 16 vCPUs (AMD EPYC, Intel Xeon).", "r²SCAN+rVV10 force constants by finite differences in our DFT code, 2 runs (3 to 11 atoms): 31 to 304 s each on 8 vCPUs (AMD EPYC, AMD EPYC 9755)."]}